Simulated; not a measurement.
{"formula": "SnSe", "space_group": "Pnma", "property": "point defect", "of": {"defect": "Mn on Sn's site"}, "method": {"name": "r²SCAN+rVV10 supercell at one k-point, searched from several starting structures in PBEsol, corrected for its size, and set against HSE06's band edges", "program": "VASP 6.6.1, with our DFT code for the band edges and the permittivity, and pydefect 0.10.1 for the correction", "known_error": "Twenty-nine levels of Ti to Cu, nearly all in tetrahedral semiconductors, were 0.2 eV from measured ones on average, but both in gaps of over 3.5 eV were 0.8 too high; formation energies were 0.5 eV off for Schottky and Frenkel pairs, nearly all in halides, and a like calculation of neutral oxygen vacancies was 0.8 eV off."}, "notes": ["Charges from +3 to −1 were calculated, in a supercell of 48 atoms whose images lie 10.0 Å apart. There, at one mean-value k-point, away from Γ, VASP relaxed 28 defect structures with PBEsol, and then, with r²SCAN+rVV10, the best at each charge that the defect held. A relaxation stops, often at its first step in the second functional, once it is predicted to gain under 4 meV more in the first or 8 meV in the second, and that gain is counted. One that runs out of steps may have up to 50 meV left. The size correction (after Kumagai and Oba) uses a static permittivity of 26 to 37 by axis.", "Where Mn has a partly filled d or f shell, its levels are less sure, since r²SCAN misplaces such a shell.", "Only the nearest neighbours are listed, so longer bonds may be left out."], "caution": "Some of these results are doubtful; see the notes after them.", "values": {"host_band_gap_eV": 1.04, "stable_charges": [0], "transition_levels": [], "formation_energy_with_fermi_level_at_valence_band_top_eV": {"0": 0.97}, "formation_energy_with_fermi_level_in_mid_gap_eV": 0.97, "growth_for_these_energies": {"favours_the_defect": "most", "chemical_potentials_from_elements_at_0_K_eV": {"Mn": -0.9, "Sn": 0.0}, "in_equilibrium_with": ["solid MnSe from the Materials Project"]}, "unpaired_electrons": {"0": 5}}, "structure": {"cell": {"a": 11.528, "b": 4.121, "c": 4.577}, "sites": [["Sn", "4c", 0.1179, 0.25, 0.1162], ["Se", "4c", 0.3536, 0.25, 0.0145]], "relaxed_in": "r²SCAN+rVV10", "starting_structure": "a calculated one from the Open Quantum Materials Database"}, "ground_state": {"method": "r²SCAN+rVV10", "program": "our DFT code", "energy_above_hull_meV_per_atom": 0, "magnetic_order": "none"}, "notes_on_the_results": {"notes": ["Aligned by the mean electrostatic potential, HSE06's valence-band top lies 0.12 eV below r²SCAN+rVV10's, and its conduction-band bottom 0.06 eV above r²SCAN+rVV10's, whose gap is 0.87 eV with the supercell's settings. These values leave out spin–orbit coupling, which narrows the ground state's gap by 0.03 eV. Unless it is said below, a deep level stays put while those edges move, so its depth changes by that edge's shift.", "The defect is neutral at every Fermi level, with no level in the gap.", "At a charge of 0, with five unpaired electrons and 96% of the atoms' spin on one Mn, it has 4 Se at 2.52 to 2.64 Å, where Sn had 3 Se at 2.77 Å, and lies 0.6 Å off the site, and one Se atom has moved 0.7 Å towards the defect's site.", "With the Fermi level at the valence-band top, the formation energy is 5.04 eV at a charge of −1. By these runs that charge is never stable, and in a larger cell the defect may not keep it.", "Elemental Mn is taken as antiferromagnetic, body-centred cubic δ-Mn. That came out below α-Mn, the real form at room temperature, in the collinear magnetic orders that we calculated.", "The remaining notes are on the crystal's structure and ground state.", "The crystal's relaxation began in space group Pmc2_1 with 8 atoms in the primitive cell, and ended within 0.03 Å of the higher symmetry of space group Pnma.", "At its size, the gap in r²SCAN+rVV10 is typically 20 to 40% too narrow, by our tests, and can be under half the real one."]}, "run_times": {"this_property": ["Our DFT code, r²SCAN single point, 2 runs (8 atoms): 8 s (48 k-points) and 13 s (192 k-points) on 4 vCPUs (AMD EPYC).", "Our DFT code, r²SCAN single point with band energies, 3 runs (8 atoms, 48 k-points): from 11 s (bands at 27 k-points) to 17 s (bands at 50 k-points) on 4 vCPUs (AMD EPYC), summing to 45 s.", "Our DFT code, HSE06 single point with band energies (8 atoms, 72 k-points, bands at 5 k-points): 94 s on 16 vCPUs (AMD EPYC).", "Our DFT code, r²SCAN single point with band energies (8 atoms, 96 k-points, bands at 4 k-points): 16 s on 4 vCPUs (Intel Xeon).", "Our DFT code, r²SCAN DFPT Γ-point phonons, permittivity and Born charges with their ground state (8 atoms, 100 k-points, 440-point k-mesh for the density and further k-points of its own for the field's response): 2.2 min on 16 vCPUs (AMD EPYC).", "pydefect, finite-size charge corrections, 28 runs: 2 to 3 s each on 4 vCPUs (AMD EPYC), summing to 64 s.", "Its runs, timed or not, include those on the perfect crystal, and any on an element, but not those behind its hull of competing phases."]}}